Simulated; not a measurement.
{"formula": "Y3Rh2Si4", "space_group": "C2/m", "property": "optical response and colour of a metal", "method": {"name": "r²SCAN", "program": "dft", "known_error": "In our tests on 21 metals, its reflectance near 633 nm missed the measured one by 4 percentage points in the median, but by 19 to 28 in copper, TiN and AuAl₂, and in an earlier test by 38 in VN."}, "notes": ["The spectrum is that of independent particles, without local fields or spin–orbit coupling. The free electrons' damping isn't calculated, but taken as 0.1 eV. The transitions between bands are smeared by 0.1 eV, and their lifetimes, which would smooth peaks and dips, are left out.", "A reflectance is a flat surface's at normal incidence, and the colour is that of its mirror reflection in daylight. They and ε are means over polarisations. The film is free-standing and has that mean ε, and the sunlight is AM1.5G. The sphere is far smaller than the wavelength, and a value for a range is a mean over photon energy.", "The lowest plasmon is taken as the first energy at which ε₁ rises through zero with an ε₂ under 2, or under 5 if that zero is sharp. The strongest peak of energy loss can lie far higher. Over 8 eV ε₁ often grazes zero, so the plasmon can be many eV wide, and another zero could have counted. Its energy hasn't been tested against measurement."], "values": {"unscreened_plasma_energy_of_free_electrons_eV": 2.88, "least_unscreened_plasma_energy_over_polarisations_eV": 2.15, "polarisation_of_plasmon_and_onset": "in the direction in which the crystal conducts best", "lowest_plasmon_eV": 16.37, "interband_onset_eV": null, "reflectance_percent": {"450 nm": 45, "550 nm": 45, "633 nm": 47, "650 nm": 48}, "permittivity_at_633_nm": {"ε1": 2.5, "ε2": 16}, "interband_ε2": {"0.5 eV": 55, "0.75 eV": 32, "1 eV": 28, "1.25 eV": 23, "1.5 eV": 20, "2 eV": 16, "3 eV": 12, "5 eV": 8.7}, "colour_CIELAB": {"L*": 73, "a*": 2, "b*": 1, "C*": 2}, "sunlight_absorbed_by_an_opaque_piece_percent": 48, "daylight_through_a_10_nm_film_percent": 30, "width_of_hyperbolic_range_eV": 0.0, "absorption_of_a_small_sphere_in_water_um2_per_um3": {"400 to 700 nm": 16, "700 to 1350 nm": 6.2}, "mean_interband_ε2_from_800_to_2500_nm": 29}, "structure": {"cell": {"a": 10.714, "b": 4.128, "c": 8.011, "beta": 108.25}, "sites": [["Y", "2a", 0, 0, 0], ["Y", "4i", 0.3826, 0, 0.3037], ["Rh", "4i", 0.31, 0, 0.638], ["Si", "4i", 0.0976, 0, 0.4053], ["Si", "4i", 0.2797, 0, 0.9258]], "relaxed_in": "r²SCAN", "starting_structure": "a calculated one from the Alexandria database"}, "ground_state": {"method": "r²SCAN", "program": "dft", "energy_above_hull_meV_per_atom": 57, "magnetic_order": "none"}, "notes_on_the_results": {"notes": ["The free electrons' plasma energy is 2.88 eV (3.3 along b, 3.0 at 20° from a and 2.1 at 38° from c). The plasmon is given for light polarised in the direction in which the crystal conducts best. That polarisation's ε₁ first rises through zero at 1.05 eV, but with an ε₂ of 28 that is too damped to count as a plasmon. The lowest zero that is sharp, or has little loss, is the plasmon at 16.37 eV.", "For light polarised in the direction in which the crystal conducts best, the ε₂ of the transitions between bands is already over 1 at 0.3 eV, the lowest energy that is looked at, so no onset is given. A clear window, in which it stays under 1 just above the plasmon, is looked for only where the plasmon lies under 5 eV.", "At 633 nm, by axis, ε is 0.83 + 15i along b, 2.1 + 16i at 6° from a and 4.5 + 18i nearly perpendicular to the ab plane. Depending on the polarisation, the reflectance runs from 41 to 53%, a contrast of 12 points.", "The absorption of a small sphere of it in water has no strong, clear peak between 0.5 and 5 eV, but rises to 51 μm² per μm³ by 5 eV. The sphere's plasmon needs ε₁ near −3.5 and a small ε₂.", "From 0.57 eV to 1.90 eV, ε₁ is negative for one polarisation and positive for another, and that is the widest of several such stretches. But to count as hyperbolic it has to be larger in size than ε₂ in both, and no such range is 0.05 eV wide. Within that stretch it comes nearest at 0.76 eV, where ε is −10 + 35i along b and 8.2 + 27i at 49° from c."]}, "run_times": {"this_property": ["r²SCAN single point with independent-particle optics (9 atoms, 392 k-points, 196-point k-mesh for the optics, 118 bands, k·p interpolation between the k-points): 96 s on 4 vCPUs (AMD EPYC)."]}}